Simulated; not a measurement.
{"series": "ZrO2 with 2 Ce on cation sites, in a cell of 32 formula units, as a (001) film", "what_changes": "the strain", "about": "These values are gathered from the members' own records, and the series may have further members that aren't given here. A pair of members is compared in the methods that have both. The methods disagree on it if two put it in opposite orders, each by more than any stated margin, and it's otherwise too close to tell if one is within that margin. Signs are counted likewise. A percentage is null where the mean size is within the margin. Agreement between methods doesn't show that they're right.", "quantities": [{"quantity": "the monoclinic (P2₁/c) phase's energy over that of the polar phase in the film's named orientation, in meV per formula unit", "methods_and_checks": ["DFT, from structures that the learned potential PET-MAD proposed. Each semilocal functional has its own relaxations, and any other method is a single point on those of r²SCAN+rVV10. A film is a bulk cell, strained from its own composition's stress-free polar phase. This phase takes its lowest orientation on that plane in r²SCAN+rVV10, while the polar one that it's set against isn't turned. The other methods mostly keep that orientation, which needn't be their lowest. The nearest checks against measurements follow, for r²SCAN+rVV10. The tetragonal phase's energy over the monoclinic's at 0 K, against the heats of that change in hot HfO2 and ZrO2: 28% too high on 2 values (mark 30%); the change is 98% off. This missed our marks. Whether the dopants with which one lab found a high remanent polarisation (Y, La, Sr, Ba, Nd, Sm and Er) favour polar over monoclinic HfO2, at 6.25%, more than those with a low one (Al, Ga, In, Mg, Co and Ni): 42 of 42 pairs go the right way. This met our marks. The order within either group wasn't tested. Which way HfO2's phases move with more Y, Sr, Ba, Mg or Ce, against experiment: 5 of 6 go the right way. This met our marks. The wrong one is Mg's."], "members": [{"member": "-3%", "note": "Its own record lists a doubt. The cell that is listed as the monoclinic phase is strongly distorted, and lies 43% of the way to the tetragonal phase.", "r²SCAN": -28.6, "PBEsol": -25.0, "LDA": -12.9, "HSE06": -42.1}, {"member": "-2%", "r²SCAN+rVV10": -10.8, "r²SCAN": -26.3, "PBEsol": -27.0, "LDA": -11.7, "HSE06": -35.6}, {"member": "-1%", "r²SCAN+rVV10": -12.9, "r²SCAN": -27.4, "PBEsol": -29.7, "LDA": -15.4, "HSE06": -37.7}, {"member": "0%", "r²SCAN+rVV10": -16.3, "r²SCAN": -29.8, "PBEsol": -33.8, "LDA": -20.8, "HSE06": -40.9}, {"member": "1%", "r²SCAN+rVV10": -20.6, "r²SCAN": -32.7, "PBEsol": -38.9, "LDA": -27.5, "HSE06": -44.3}, {"member": "2%", "r²SCAN+rVV10": -51.5, "r²SCAN": -68.2, "PBEsol": -70.5, "LDA": -57.8, "HSE06": -88.7}, {"member": "3%", "r²SCAN+rVV10": -82.9, "r²SCAN": -96.5, "PBEsol": -101.4, "LDA": -92.1, "HSE06": -116.1}]}, {"quantity": "the tetragonal (P4₂/nmc) phase's energy over that of the polar phase in the film's named orientation, in meV per formula unit", "methods_and_checks": ["DFT, from structures that the learned potential PET-MAD proposed. Each semilocal functional has its own relaxations, and any other method is a single point on those of r²SCAN+rVV10. A film is a bulk cell, strained from its own composition's stress-free polar phase. This phase takes its lowest orientation on that plane in r²SCAN+rVV10, while the polar one that it's set against isn't turned. The other methods mostly keep that orientation, which needn't be their lowest. The nearest checks against measurements follow, for r²SCAN+rVV10. The tetragonal phase's energy over the monoclinic's at 0 K, against the heats of that change in hot HfO2 and ZrO2: 28% too high on 2 values (mark 30%); the change is 98% off. This missed our marks. Whether the dopants with which one lab found a high remanent polarisation (Y, La, Sr, Ba, Nd, Sm and Er) favour polar over monoclinic HfO2, at 6.25%, more than those with a low one (Al, Ga, In, Mg, Co and Ni): 42 of 42 pairs go the right way. This met our marks. The order within either group wasn't tested. Which way HfO2's phases move with more Y, Sr, Ba, Mg or Ce, against experiment: 5 of 6 go the right way. This met our marks. The wrong one is Mg's."], "members": [{"member": "-3%", "r²SCAN+rVV10": -22.4, "r²SCAN": -17.1, "PBEsol": -23.9, "LDA": -44.8, "HSE06": -17.1}, {"member": "-2%", "r²SCAN+rVV10": 5.1, "r²SCAN": 11.7, "PBEsol": 1.3, "LDA": -20.8, "HSE06": 10.9}, {"member": "-1%", "r²SCAN+rVV10": 14.6, "r²SCAN": 19.5, "PBEsol": 12.4, "LDA": -4.8, "HSE06": 20.6}, {"member": "0%", "r²SCAN+rVV10": 22.3, "r²SCAN": 25.3, "PBEsol": 21.6, "LDA": 9.4, "HSE06": 27.8}, {"member": "1%", "note": "Its own record lists a doubt. In r²SCAN, the tetragonal phase relaxed to a structure nearer to the monoclinic phase.", "r²SCAN+rVV10": 27.3, "PBEsol": 28.0, "LDA": 20.8, "HSE06": 32.2}, {"member": "2%", "note": "Its own record lists a doubt. The cell that is listed as tetragonal is so only on average. It has distorted with the cell's own period, and only 0% of the Hf and Zr that could have eight bonds keep them. An undistorted tetragonal phase would lie higher.", "r²SCAN+rVV10": -7.5, "r²SCAN": -22.5, "PBEsol": -27.0, "LDA": -12.3, "HSE06": -39.2}, {"member": "3%", "note": "No value, as the tetragonal phase relaxed to a structure nearer to the monoclinic phase."}], "agreement": {"margin": 2.0, "all methods": {"on_each_member's_sign": {"agree": 4, "disagree": 2}, "on_each_pair's_order": {"agree": 13, "disagree": 2}}, "PBEsol against r²SCAN+rVV10": {"on_each_member's_sign": {"agree": 5, "disagree": 0, "too_close_to_tell": 1}, "on_each_pair's_order": {"agree": 14, "disagree": 1}, "mean_difference": -4.5, "mean_absolute_difference_as_percent_of_the_mean_size": 28.6, "mean_absolute_difference_in_changes_between_members_as_percent_of_their_mean_size": 32.0}, "LDA against r²SCAN+rVV10": {"on_each_member's_sign": {"agree": 4, "disagree": 2}, "on_each_pair's_order": {"agree": 14, "disagree": 1}, "mean_difference": -15.3, "mean_absolute_difference_as_percent_of_the_mean_size": 92.6, "mean_absolute_difference_in_changes_between_members_as_percent_of_their_mean_size": 46.0}, "HSE06 against r²SCAN+rVV10": {"on_each_member's_sign": {"agree": 6, "disagree": 0}, "on_each_pair's_order": {"agree": 14, "disagree": 1}, "mean_difference": -0.7, "mean_absolute_difference_as_percent_of_the_mean_size": 59.7, "mean_absolute_difference_in_changes_between_members_as_percent_of_their_mean_size": 55.1}, "r²SCAN against r²SCAN+rVV10": {"on_each_member's_sign": {"agree": 5, "disagree": 0}, "on_each_pair's_order": {"agree": 9, "disagree": 1}, "mean_difference": 0.96, "mean_absolute_difference_as_percent_of_the_mean_size": 48.4, "mean_absolute_difference_in_changes_between_members_as_percent_of_their_mean_size": 40.8}}}, {"quantity": "the best-oriented polar phase's energy over that of the polar phase in the film's named orientation, in meV per formula unit", "methods_and_checks": ["DFT, from structures that the learned potential PET-MAD proposed. Each semilocal functional has its own relaxations, and any other method is a single point on those of r²SCAN+rVV10. A film is a bulk cell, strained from its own composition's stress-free polar phase. This phase takes its lowest orientation on that plane in r²SCAN+rVV10, while the polar one that it's set against isn't turned. The other methods mostly keep that orientation, which needn't be their lowest. The nearest checks against measurements follow, for r²SCAN+rVV10. The tetragonal phase's energy over the monoclinic's at 0 K, against the heats of that change in hot HfO2 and ZrO2: 28% too high on 2 values (mark 30%); the change is 98% off. This missed our marks. Whether the dopants with which one lab found a high remanent polarisation (Y, La, Sr, Ba, Nd, Sm and Er) favour polar over monoclinic HfO2, at 6.25%, more than those with a low one (Al, Ga, In, Mg, Co and Ni): 42 of 42 pairs go the right way. This met our marks. The order within either group wasn't tested. Which way HfO2's phases move with more Y, Sr, Ba, Mg or Ce, against experiment: 5 of 6 go the right way. This met our marks. The wrong one is Mg's."], "members": [{"member": "-3%", "r²SCAN+rVV10": -62.3, "r²SCAN": -59.6, "PBEsol": -59.0, "LDA": -62.2, "HSE06": -57.0}, {"member": "-2%", "r²SCAN+rVV10": -23.8, "r²SCAN": -22.3, "PBEsol": -22.7, "LDA": -24.6, "HSE06": -20.2}, {"member": "-1%", "r²SCAN+rVV10": 0.0, "r²SCAN": 0.0, "PBEsol": 0.0, "LDA": 0.0, "HSE06": 0.0}, {"member": "0%", "r²SCAN+rVV10": 0.0, "r²SCAN": 0.0, "PBEsol": 0.0, "LDA": 0.0, "HSE06": 0.0}, {"member": "1%", "r²SCAN+rVV10": -4.3, "r²SCAN": -4.4, "PBEsol": -3.9, "LDA": -3.6, "HSE06": -5.1}, {"member": "2%", "r²SCAN+rVV10": -11.2, "r²SCAN": -11.3, "PBEsol": -10.2, "LDA": -9.6, "HSE06": -12.4}, {"member": "3%", "r²SCAN+rVV10": -19.5, "r²SCAN": -19.5, "PBEsol": -17.9, "LDA": -17.6, "HSE06": -21.3}], "agreement": {"margin": 2.0, "all methods": {"on_each_member's_sign": {"agree": 5, "disagree": 0, "too_close_to_tell": 2}, "on_each_pair's_order": {"agree": 19, "disagree": 0, "too_close_to_tell": 2}}, "r²SCAN against r²SCAN+rVV10": {"on_each_member's_sign": {"agree": 5, "disagree": 0, "too_close_to_tell": 2}, "on_each_pair's_order": {"agree": 20, "disagree": 0, "too_close_to_tell": 1}, "mean_difference": 0.571, "mean_absolute_difference_as_percent_of_the_mean_size": 3.6, "mean_absolute_difference_in_changes_between_members_as_percent_of_their_mean_size": 4.6}, "PBEsol against r²SCAN+rVV10": {"on_each_member's_sign": {"agree": 5, "disagree": 0, "too_close_to_tell": 2}, "on_each_pair's_order": {"agree": 20, "disagree": 0, "too_close_to_tell": 1}, "mean_difference": 1.06, "mean_absolute_difference_as_percent_of_the_mean_size": 6.1, "mean_absolute_difference_in_changes_between_members_as_percent_of_their_mean_size": 5.5}, "LDA against r²SCAN+rVV10": {"on_each_member's_sign": {"agree": 5, "disagree": 0, "too_close_to_tell": 2}, "on_each_pair's_order": {"agree": 20, "disagree": 0, "too_close_to_tell": 1}, "mean_difference": 0.5, "mean_absolute_difference_as_percent_of_the_mean_size": 4.2, "mean_absolute_difference_in_changes_between_members_as_percent_of_their_mean_size": 4.8}, "HSE06 against r²SCAN+rVV10": {"on_each_member's_sign": {"agree": 5, "disagree": 0, "too_close_to_tell": 2}, "on_each_pair's_order": {"agree": 19, "disagree": 0, "too_close_to_tell": 2}, "mean_difference": 0.729, "mean_absolute_difference_as_percent_of_the_mean_size": 10.5, "mean_absolute_difference_in_changes_between_members_as_percent_of_their_mean_size": 12.7}}}, {"quantity": "the polar phase's gap, in eV", "methods_and_checks": ["DFT, from structures that the learned potential PET-MAD proposed. Each semilocal functional has its own relaxations, and any other method is a single point on those of r²SCAN+rVV10. A film is a bulk cell, strained from its own composition's stress-free polar phase. The gap counts a defect's level. The nearest checks against measurements follow. The HSE06 gap, against a film of Hf0.5Zr0.5O2: 6% too high on 1 value (mark 10%). This met our marks."], "members": [{"member": "-3%", "r²SCAN+rVV10": 2.51, "r²SCAN": 2.46, "PBEsol": 2.2, "LDA": 2.25, "HSE06": 4.16}, {"member": "-2%", "r²SCAN+rVV10": 2.46, "r²SCAN": 2.42, "PBEsol": 2.17, "LDA": 2.23, "HSE06": 4.11}, {"member": "-1%", "r²SCAN+rVV10": 2.42, "r²SCAN": 2.38, "PBEsol": 2.13, "LDA": 2.19, "HSE06": 4.04}, {"member": "0%", "r²SCAN+rVV10": 2.37, "r²SCAN": 2.33, "PBEsol": 2.09, "LDA": 2.15, "HSE06": 3.98}, {"member": "1%", "r²SCAN+rVV10": 2.32, "r²SCAN": 2.28, "PBEsol": 2.04, "LDA": 2.11, "HSE06": 3.91}, {"member": "2%", "r²SCAN+rVV10": 2.27, "r²SCAN": 2.24, "PBEsol": 2.01, "LDA": 2.06, "HSE06": 3.85}, {"member": "3%", "r²SCAN+rVV10": 2.24, "r²SCAN": 2.22, "PBEsol": 1.98, "LDA": 2.02, "HSE06": 3.8}], "agreement": {"margin": 0.03, "all methods": {"on_each_member's_sign": {"agree": 7, "disagree": 0}, "on_each_pair's_order": {"agree": 18, "disagree": 0, "too_close_to_tell": 3}}, "r²SCAN against r²SCAN+rVV10": {"on_each_member's_sign": {"agree": 7, "disagree": 0}, "on_each_pair's_order": {"agree": 20, "disagree": 0, "too_close_to_tell": 1}, "mean_difference": -0.0371, "mean_absolute_difference_as_percent_of_the_mean_size": 1.6, "mean_absolute_difference_in_changes_between_members_as_percent_of_their_mean_size": 8.5}, "PBEsol against r²SCAN+rVV10": {"on_each_member's_sign": {"agree": 7, "disagree": 0}, "on_each_pair's_order": {"agree": 18, "disagree": 0, "too_close_to_tell": 3}, "mean_difference": -0.281, "mean_absolute_difference_as_percent_of_the_mean_size": 11.9, "mean_absolute_difference_in_changes_between_members_as_percent_of_their_mean_size": 17.1}, "LDA against r²SCAN+rVV10": {"on_each_member's_sign": {"agree": 7, "disagree": 0}, "on_each_pair's_order": {"agree": 19, "disagree": 0, "too_close_to_tell": 2}, "mean_difference": -0.226, "mean_absolute_difference_as_percent_of_the_mean_size": 9.5, "mean_absolute_difference_in_changes_between_members_as_percent_of_their_mean_size": 15.5}, "HSE06 against r²SCAN+rVV10": {"on_each_member's_sign": {"agree": 7, "disagree": 0}, "on_each_pair's_order": {"agree": 20, "disagree": 0, "too_close_to_tell": 1}, "mean_difference": 1.61, "mean_absolute_difference_as_percent_of_the_mean_size": 67.9, "mean_absolute_difference_in_changes_between_members_as_percent_of_their_mean_size": 34.1}}}, {"quantity": "the barrier to uniform reversal by the tetragonal structure, in meV per formula unit", "methods_and_checks": ["DFT, from structures that the learned potential PET-MAD proposed. Each semilocal functional has its own relaxations, and any other method is a single point on those of r²SCAN+rVV10. A film is a bulk cell, strained from its own composition's stress-free polar phase. A barrier is its top over the starting state, so it leaves out the larger climb from any lower structure on the way. Barriers have no measured values. The nearest checks against measurements follow, for r²SCAN+rVV10. The steepest slope of a uniform reversal's energy against its polarisation, on the route where it's least, against the coercive fields along c of (111) HfO2 films with Ce, Y or Zr: 7.7 times as large on 5 values (mark 50%). This missed our marks. Films switch by nuclei and moving walls."], "members": [{"member": "-3%", "r²SCAN+rVV10": 36.5, "r²SCAN": 36.3, "PBEsol": 31.0, "LDA": 24.2, "HSE06": 31.6}, {"member": "-2%", "r²SCAN+rVV10": 34.8, "r²SCAN": 34.4, "PBEsol": 30.7, "LDA": 25.2, "HSE06": 31.5}, {"member": "-1%", "r²SCAN+rVV10": 34.5, "r²SCAN": 34.0, "PBEsol": 31.7, "LDA": 27.0, "HSE06": 32.6}, {"member": "0%", "r²SCAN+rVV10": 34.5, "r²SCAN": 33.7, "PBEsol": 33.2, "LDA": 30.0, "HSE06": 33.6}, {"member": "1%", "r²SCAN+rVV10": 34.3, "r²SCAN": 33.6, "PBEsol": 34.2, "LDA": 33.0, "HSE06": 33.8}, {"member": "2%", "note": "Its own record lists a doubt. In r²SCAN the band by the tetragonal structure falls into another phase, and has its top between two forms of that, so its top (21.2 meV per formula unit) isn't counted as this route's barrier. In LDA the band by the tetragonal structure settled on another way than in r²SCAN+rVV10, so its top (35.7 meV per formula unit) isn't counted as this route's barrier.", "r²SCAN+rVV10": 33.5, "PBEsol": 34.8, "HSE06": 33.8}, {"member": "3%", "note": "No value, for a reason that its own record gives."}], "agreement": {"margin": 2.0, "all methods": {"on_each_member's_sign": {"agree": 6, "disagree": 0}, "on_each_pair's_order": {"agree": 0, "disagree": 4, "too_close_to_tell": 11}}, "PBEsol against r²SCAN+rVV10": {"on_each_member's_sign": {"agree": 6, "disagree": 0}, "on_each_pair's_order": {"agree": 0, "disagree": 2, "too_close_to_tell": 13}, "mean_difference": -2.08, "mean_absolute_difference_as_percent_of_the_mean_size": 7.3, "mean_absolute_difference_in_changes_between_members_as_percent_of_their_mean_size": null}, "HSE06 against r²SCAN+rVV10": {"on_each_member's_sign": {"agree": 6, "disagree": 0}, "on_each_pair's_order": {"agree": 0, "disagree": 2, "too_close_to_tell": 13}, "mean_difference": -1.87, "mean_absolute_difference_as_percent_of_the_mean_size": 5.7, "mean_absolute_difference_in_changes_between_members_as_percent_of_their_mean_size": null}, "r²SCAN against r²SCAN+rVV10": {"on_each_member's_sign": {"agree": 5, "disagree": 0}, "on_each_pair's_order": {"agree": 1, "disagree": 0, "too_close_to_tell": 9}, "mean_difference": -0.52, "mean_absolute_difference_as_percent_of_the_mean_size": 1.5, "mean_absolute_difference_in_changes_between_members_as_percent_of_their_mean_size": null}, "LDA against r²SCAN+rVV10": {"on_each_member's_sign": {"agree": 5, "disagree": 0}, "on_each_pair's_order": {"agree": 0, "disagree": 1, "too_close_to_tell": 9}, "mean_difference": -7.04, "mean_absolute_difference_as_percent_of_the_mean_size": 20.2, "mean_absolute_difference_in_changes_between_members_as_percent_of_their_mean_size": null}}}, {"quantity": "the barrier to uniform reversal across the cation planes, in meV per formula unit", "methods_and_checks": ["DFT, from structures that the learned potential PET-MAD proposed. Each semilocal functional has its own relaxations, and any other method is a single point on those of r²SCAN+rVV10. A film is a bulk cell, strained from its own composition's stress-free polar phase. A barrier is its top over the starting state, so it leaves out the larger climb from any lower structure on the way. Barriers have no measured values. The nearest checks against measurements follow, for r²SCAN+rVV10. The steepest slope of a uniform reversal's energy against its polarisation, on the route where it's least, against the coercive fields along c of (111) HfO2 films with Ce, Y or Zr: 7.7 times as large on 5 values (mark 50%). This missed our marks. Films switch by nuclei and moving walls."], "members": [{"member": "-3%", "r²SCAN+rVV10": 92.4, "r²SCAN": 102.0, "PBEsol": 95.4, "LDA": 97.1, "HSE06": 118.2}, {"member": "-2%", "note": "Its own record lists a doubt. In LDA the band across the cation planes settled on another way than in r²SCAN+rVV10, so its top (114.8 meV per formula unit) isn't counted as this route's barrier.", "r²SCAN+rVV10": 112.3, "r²SCAN": 123.9, "PBEsol": 115.1, "HSE06": 141.7}, {"member": "-1%", "r²SCAN+rVV10": 127.5, "r²SCAN": 139.4, "PBEsol": 131.3, "LDA": 128.0, "HSE06": 159.2}, {"member": "0%", "r²SCAN+rVV10": 132.0, "r²SCAN": 145.5, "PBEsol": 137.5, "LDA": 134.2, "HSE06": 166.5}, {"member": "1%", "r²SCAN+rVV10": 134.3, "r²SCAN": 150.7, "PBEsol": 138.9, "LDA": 131.1, "HSE06": 172.9}, {"member": "2%", "r²SCAN+rVV10": 137.6, "r²SCAN": 157.5, "PBEsol": 140.9, "LDA": 127.7, "HSE06": 181.2}, {"member": "3%", "r²SCAN+rVV10": 144.2, "r²SCAN": 169.0, "PBEsol": 145.7, "LDA": 125.9, "HSE06": 194.8}], "agreement": {"margin": 2.0, "all methods": {"on_each_member's_sign": {"agree": 7, "disagree": 0}, "on_each_pair's_order": {"agree": 13, "disagree": 6, "too_close_to_tell": 2}}, "r²SCAN against r²SCAN+rVV10": {"on_each_member's_sign": {"agree": 7, "disagree": 0}, "on_each_pair's_order": {"agree": 21, "disagree": 0}, "mean_difference": 15.4, "mean_absolute_difference_as_percent_of_the_mean_size": 12.2, "mean_absolute_difference_in_changes_between_members_as_percent_of_their_mean_size": 31.3}, "PBEsol against r²SCAN+rVV10": {"on_each_member's_sign": {"agree": 7, "disagree": 0}, "on_each_pair's_order": {"agree": 19, "disagree": 0, "too_close_to_tell": 2}, "mean_difference": 3.5, "mean_absolute_difference_as_percent_of_the_mean_size": 2.8, "mean_absolute_difference_in_changes_between_members_as_percent_of_their_mean_size": 7.7}, "HSE06 against r²SCAN+rVV10": {"on_each_member's_sign": {"agree": 7, "disagree": 0}, "on_each_pair's_order": {"agree": 21, "disagree": 0}, "mean_difference": 36.3, "mean_absolute_difference_as_percent_of_the_mean_size": 28.9, "mean_absolute_difference_in_changes_between_members_as_percent_of_their_mean_size": 51.6}, "LDA against r²SCAN+rVV10": {"on_each_member's_sign": {"agree": 6, "disagree": 0}, "on_each_pair's_order": {"agree": 7, "disagree": 6, "too_close_to_tell": 2}, "mean_difference": -4.0, "mean_absolute_difference_as_percent_of_the_mean_size": 5.1, "mean_absolute_difference_in_changes_between_members_as_percent_of_their_mean_size": 53.2}}}, {"quantity": "the barrier on the lowest free path found, in meV per formula unit", "methods_and_checks": ["DFT, from structures that the learned potential PET-MAD proposed. Each semilocal functional has its own relaxations, and any other method is a single point on those of r²SCAN+rVV10. A film is a bulk cell, strained from its own composition's stress-free polar phase. A barrier is its top over the starting state, so it leaves out the larger climb from any lower structure on the way. On a free path the rows of atoms needn't reverse in step, so its barrier depends on the cell's size. The main method is r²SCAN+rVV10. The other methods have only the saddle that is highest in the main one. Barriers have no measured values. The nearest checks against measurements follow, for r²SCAN+rVV10. The steepest slope of a uniform reversal's energy against its polarisation, on the route where it's least, against the coercive fields along c of (111) HfO2 films with Ce, Y or Zr: 7.7 times as large on 5 values (mark 50%). This missed our marks. Films switch by nuclei and moving walls."], "members": [{"member": "-3%", "note": "Its own record lists a doubt. In PET-MAD the free path passes through a structure 35 meV per formula unit below both polar states. The barrier that is given counts from the start, and the climb out of that structure is larger.", "r²SCAN+rVV10": 27.7, "r²SCAN": 31.4, "PBEsol": 29.3}, {"member": "-2%", "r²SCAN+rVV10": 31.1, "r²SCAN": 31.2, "PBEsol": 27.3, "LDA": 21.0, "HSE06": 28.8}, {"member": "-1%", "r²SCAN+rVV10": 31.7, "r²SCAN": 31.5, "PBEsol": 29.1, "LDA": 24.0, "HSE06": 30.3}, {"member": "0%", "r²SCAN+rVV10": 32.3, "r²SCAN": 31.7, "PBEsol": 31.1, "LDA": 27.6, "HSE06": 31.5}, {"member": "1%", "r²SCAN+rVV10": 32.4, "r²SCAN": 31.4, "PBEsol": 32.6, "LDA": 31.0, "HSE06": 32.9}, {"member": "2%", "note": "Its own record lists a doubt. In PET-MAD the free path passes through a structure 50 meV per formula unit below both polar states. The barrier that is given counts from the start, and the climb out of that structure is larger. On the free path HSE06 has only a point at the r²SCAN+rVV10 top, and is much lower there. Its own top may lie elsewhere on that path and be higher.", "r²SCAN+rVV10": 16.4, "r²SCAN": 9.6, "PBEsol": 14.4, "LDA": 22.9, "HSE06": 3.7}, {"member": "3%", "note": "Its rows are in step at its top. Its own record lists a doubt. In PET-MAD the free path passes through a structure 89 meV per formula unit below both polar states. The barrier that is given counts from the start, and the climb out of that structure is larger. The structure found as the free path's top lies no higher than an end of its path in HSE06 (-3.1 meV per formula unit), so it's no top there, and isn't given as a barrier.", "r²SCAN+rVV10": 6.2, "r²SCAN": 1.8, "PBEsol": 5.0, "LDA": 11.6}]}, {"quantity": "the polarisation that reverses by the tetragonal structure, in μC/cm²", "methods_and_checks": ["DFT, from structures that the learned potential PET-MAD proposed. Each semilocal functional has its own relaxations, and any other method is a single point on those of r²SCAN+rVV10. A film is a bulk cell, strained from its own composition's stress-free polar phase. The nearest checks against measurements follow, for r²SCAN+rVV10. The polarisation by the tetragonal route, against spontaneous ones inferred from Y-doped HfO2 films: 12% off on 3 values (mark 20%). This met our marks. That polarisation, against √3 times the remanent one of (111) HfO2 films with Ce, Y or Zr: 2.1 times as large on 5 values (mark 20%); the changes are 46% off; 2 of 2 go the right way. This missed our marks. A remanent value counts only the part of a film that is polar and switches."], "members": [{"member": "-3%", "r²SCAN+rVV10": 60.6, "r²SCAN": 59.3, "PBEsol": 60.5, "LDA": 60.6}, {"member": "-2%", "r²SCAN+rVV10": 57.3, "r²SCAN": 55.8, "PBEsol": 57.4, "LDA": 57.9}, {"member": "-1%", "r²SCAN+rVV10": 54.1, "r²SCAN": 52.4, "PBEsol": 54.4, "LDA": 55.5}, {"member": "0%", "r²SCAN+rVV10": 50.9, "r²SCAN": 48.8, "PBEsol": 51.4, "LDA": 53.1}, {"member": "1%", "r²SCAN+rVV10": 47.3, "r²SCAN": 44.7, "PBEsol": 48.0, "LDA": 50.5}, {"member": "2%", "r²SCAN+rVV10": 43.0, "r²SCAN": 40.0, "PBEsol": 43.9, "LDA": 47.5}, {"member": "3%", "r²SCAN+rVV10": 37.8, "r²SCAN": 33.9, "PBEsol": 38.9, "LDA": 43.7}], "agreement": {"margin": 0.3, "all methods": {"on_each_member's_sign": {"agree": 7, "disagree": 0}, "on_each_pair's_order": {"agree": 21, "disagree": 0}}, "r²SCAN against r²SCAN+rVV10": {"on_each_member's_sign": {"agree": 7, "disagree": 0}, "on_each_pair's_order": {"agree": 21, "disagree": 0}, "mean_difference": -2.3, "mean_absolute_difference_as_percent_of_the_mean_size": 4.6, "mean_absolute_difference_in_changes_between_members_as_percent_of_their_mean_size": 11.3}, "PBEsol against r²SCAN+rVV10": {"on_each_member's_sign": {"agree": 7, "disagree": 0}, "on_each_pair's_order": {"agree": 21, "disagree": 0}, "mean_difference": 0.5, "mean_absolute_difference_as_percent_of_the_mean_size": 1.1, "mean_absolute_difference_in_changes_between_members_as_percent_of_their_mean_size": 5.4}, "LDA against r²SCAN+rVV10": {"on_each_member's_sign": {"agree": 7, "disagree": 0}, "on_each_pair's_order": {"agree": 21, "disagree": 0}, "mean_difference": 2.54, "mean_absolute_difference_as_percent_of_the_mean_size": 5.1, "mean_absolute_difference_in_changes_between_members_as_percent_of_their_mean_size": 26.3}}}, {"quantity": "the polarisation that reverses across the cation planes, in μC/cm²", "methods_and_checks": ["DFT, from structures that the learned potential PET-MAD proposed. Each semilocal functional has its own relaxations, and any other method is a single point on those of r²SCAN+rVV10. A film is a bulk cell, strained from its own composition's stress-free polar phase. The nearest checks against measurements follow, for r²SCAN+rVV10. The polarisation by the tetragonal route, against spontaneous ones inferred from Y-doped HfO2 films: 12% off on 3 values (mark 20%). This met our marks. That polarisation, against √3 times the remanent one of (111) HfO2 films with Ce, Y or Zr: 2.1 times as large on 5 values (mark 20%); the changes are 46% off; 2 of 2 go the right way. This missed our marks. A remanent value counts only the part of a film that is polar and switches."], "members": [{"member": "-3%", "r²SCAN+rVV10": 66.0, "r²SCAN": 66.7, "PBEsol": 66.8, "LDA": 68.7}, {"member": "-2%", "r²SCAN+rVV10": 66.8, "r²SCAN": 67.6, "PBEsol": 67.3, "LDA": 68.7}, {"member": "-1%", "r²SCAN+rVV10": 67.5, "r²SCAN": 68.6, "PBEsol": 67.8, "LDA": 68.5}, {"member": "0%", "r²SCAN+rVV10": 68.3, "r²SCAN": 69.8, "PBEsol": 68.4, "LDA": 68.5}, {"member": "1%", "r²SCAN+rVV10": 69.6, "r²SCAN": 71.5, "PBEsol": 69.4, "LDA": 68.7}, {"member": "2%", "r²SCAN+rVV10": 71.6, "r²SCAN": 74.0, "PBEsol": 71.3, "LDA": 69.4}, {"member": "3%", "r²SCAN+rVV10": 74.5, "r²SCAN": 77.9, "PBEsol": 74.1, "LDA": 71.0}], "agreement": {"margin": 0.3, "all methods": {"on_each_member's_sign": {"agree": 7, "disagree": 0}, "on_each_pair's_order": {"agree": 11, "disagree": 0, "too_close_to_tell": 10}}, "r²SCAN against r²SCAN+rVV10": {"on_each_member's_sign": {"agree": 7, "disagree": 0}, "on_each_pair's_order": {"agree": 21, "disagree": 0}, "mean_difference": 1.69, "mean_absolute_difference_as_percent_of_the_mean_size": 2.4, "mean_absolute_difference_in_changes_between_members_as_percent_of_their_mean_size": 32.5}, "PBEsol against r²SCAN+rVV10": {"on_each_member's_sign": {"agree": 7, "disagree": 0}, "on_each_pair's_order": {"agree": 21, "disagree": 0}, "mean_difference": 0.114, "mean_absolute_difference_as_percent_of_the_mean_size": 0.5, "mean_absolute_difference_in_changes_between_members_as_percent_of_their_mean_size": 15.3}, "LDA against r²SCAN+rVV10": {"on_each_member's_sign": {"agree": 7, "disagree": 0}, "on_each_pair's_order": {"agree": 11, "disagree": 0, "too_close_to_tell": 10}, "mean_difference": -0.114, "mean_absolute_difference_as_percent_of_the_mean_size": 2.6, "mean_absolute_difference_in_changes_between_members_as_percent_of_their_mean_size": 77.2}}}]}